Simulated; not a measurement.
{"formula": "AuIn2", "space_group": "Fm-3m", "property": "sound speeds, the Debye temperature, and rough estimates of the thermal conductivity", "method": {"name": "Christoffel's equation for sound, starting from the crystal as relaxed in PBE", "program": "dft", "run_in": "PBE", "by_quantity": ["Debye temperature, longitudinal speed of sound, transverse speed of sound: PBE, from the elastic constants"], "in_general": "The elastic constants, from strained cells in the ground state's own method, give the speeds and the Debye temperature. Cahill's model gives the conductivity of a glass, and Slack's formula a rough one for the crystal, with no scattering calculated and the anharmonicity guessed from Poisson's ratio. In our test on 51 measured crystals, with r²SCAN's elastic constants, Slack's was typically off by a factor of 2.6, either way. The ground state's own program gives the stresses. Our own scripts fit the elastic constants to them, and apply the published formulas."}, "values": {"longitudinal_sound_speed_of_a_polycrystal_in_km/s": 2.88, "shear_sound_speed_of_a_polycrystal_in_km/s": 1.39, "Debye_mean_of_the_sound_speeds_in_km/s": 1.56, "highest_sound_speed_in_any_direction_in_km/s": 2.91, "lowest_sound_speed_in_any_direction_in_km/s": 1.33, "acoustic_impedance_of_a_polycrystal_in_MRayl": 27.3, "Debye_temperature_from_the_elastic_constants_in_K": 159, "least_lattice_thermal_conductivity_at_300_K_by_Cahill's_model_in_W/(m_K)": 0.36, "lattice_thermal_conductivity_at_300_K_by_Slack's_formula_in_W/(m_K)": null}, "structure": {"cell": {"a": 6.689}, "sites": [["Au", "4a", 0, 0, 0], ["In", "8c", 0.25, 0.25, 0.25]], "relaxed_in": "PBE", "starting_structure": "a measured one from the Crystallography Open Database"}, "notes_on_the_results": {"notes": ["Sound, from the elastic constants by the DFT code's PBE: in a polycrystal 2.88 km/s lengthwise and 1.39 in shear, from a bulk modulus of 54.5 GPa, a shear modulus of 18.2 GPa and a density of 9.47 g/cm³. Its acoustic impedance is 27.3 MRayl.", "The three waves' speeds in km/s are 2.85, 1.43 and 1.43 along a. Over all directions they range from 1.33 to 2.91.", "Debye temperature: 159 K, from a mean speed of 1.56 km/s, which is over the single crystal's directions and weights the slowest waves most.", "Cahill's model gives 0.36 W/(m K) at 300 K for the conductivity that its lattice would have as a glass, which is roughly the least that it could have.", "In PBE it is a metal, whose electrons carry and scatter heat, so Slack's estimate is left out."]}, "run_times": {"this_calculation": ["PBE relaxation in a fixed cell for the elastic constants, 2 runs (3 atoms, 16×16×16 k-mesh, 3 steps): 9 to 20 s each on 16 vCPUs (AMD EPYC)."]}}